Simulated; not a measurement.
{"formula": "Ba2Pt4Sn3As", "space_group": "P-4m2", "property": "Mössbauer parameters", "of": {"nucleus": "119Sn"}, "method": {"name": "r²SCAN", "program": "dft", "known_error": "In our tests its isomer shifts missed 27 measured ones by 0.12 mm/s on average, and its splittings were typically a quarter off, and too large for tin(II)."}, "notes": ["The parameters are for atoms at rest. Velocities are for the γ ray of 23.87 keV. The splitting has the sign of eQVzz, for the excited level's tabulated quadrupole moment Q of −132 mb (Stone, IAEA, INDC(NDS)-0833, 2021). A site's number counts its element's sites in the structure's order.", "The isomer shift is against CaSnO₃ or SnO₂, from the density at the nucleus by a straight line that is fitted to the measured shifts of 27 sites. How well it ranks similar crystals hasn't been tested.", "Spin–orbit coupling is left out, which can move the gradients at and beside Pt and Sn. In our tests it moved some heavy elements' by next to nothing, and Bi's in Bi₂Se₃ by over half."], "values": {"sites": {"Sn1": {"isomer_shift_mm_per_s": 2.01, "quadrupole_splitting_mm_per_s": 1.23, "Vzz_1e21_V_per_m2": -14.8, "asymmetry": 0, "Vzz_axis": "along c"}, "Sn2": {"isomer_shift_mm_per_s": 1.77, "quadrupole_splitting_mm_per_s": 0.19, "Vzz_1e21_V_per_m2": -2.29, "asymmetry": 0.29, "Vzz_axis": "along c (towards a neighbouring Pt)"}}, "mean_isomer_shift_mm_per_s": 1.85}, "structure": {"cell": {"a": 4.761, "c": 10.431}, "sites": [["Ba", "2g", 0, 0.5, 0.255], ["Pt", "1a", 0, 0, 0], ["Pt", "1b", 0.5, 0.5, 0], ["Pt", "2g", 0, 0.5, 0.6156], ["Sn", "1c", 0.5, 0.5, 0.5], ["Sn", "2g", 0, 0.5, 0.8785], ["As", "1d", 0, 0, 0.5]], "relaxed_in": "r²SCAN", "starting_structure": "a calculated one from the Alexandria database"}, "ground_state": {"method": "r²SCAN", "program": "dft", "energy_above_hull_meV_per_atom": 69, "magnetic_order": "none"}, "notes_on_the_results": {"notes": ["By Löwdin's projections, Sn1's valence shell holds 1.44 s and 2.58 p electrons, of which the p orbital along the axis of Vzz holds 1.00 electrons, and the two across it 0.79 each on average; Sn2's valence shell holds 1.41 s and 2.71 p electrons, of which the p orbital along the axis of Vzz holds 0.93 electrons, and the two across it 0.89 each on average. These counts move charge from anions to cations, so they compare only between sites with like neighbours, and to about 0.03 electron. In our tests such counts followed large changes of a gradient, but not always those of about 10%. In a few test crystals an s electron was worth about +3.6 mm/s of shift, and a p electron −0.4."]}, "run_times": {"this_property": ["r²SCAN single point with electric field gradients (10 atoms, 1,690 k-points): 41 s on 16 vCPUs (Intel Xeon).", "r²SCAN single point with electric field gradients (10 atoms, 768 k-points): 1.7 min on 4 vCPUs (Intel Xeon).", "r²SCAN single point (10 atoms, 384 k-points): 89 s on 4 vCPUs (Intel Xeon).", "Together these used 24 vCPU-minutes."]}}